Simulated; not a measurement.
{"formula": "Sb2Te3", "space_group": "R-3m", "property": "the optical frequencies, with the atoms that move in each", "method": {"name": "lattice dynamics at Γ, starting from the crystal as relaxed in rev-vdW-DF2", "program": "VASP 6.6.1", "run_in": "rev-vdW-DF2", "as_run": ["VASP calculated the vibrations at Γ from displacements in rev-vdW-DF2, for the relaxed crystal."], "in_general": "The harmonic frequencies at the zone centre of the primitive cell are calculated in the ground state's own method and magnetic order, for a metal or an insulator. They leave out the longitudinal shift, anharmonicity and the rest of the zone, so they can't show that a crystal is stable. Against 15 or more crystals' measurements, r²SCAN's and HSE06's highest frequency was typically 2 or 3% off, more if soft. Our DFT code gives the force constants, or VASP the forces on displaced atoms, from which our own scripts take them. The scripts impose the crystal's symmetry and the acoustic sum rule, and find the modes."}, "notes": ["VASP calculated the vibrations at Γ from displacements in rev-vdW-DF2, for the relaxed crystal."], "values": {"lowest_optical_vibration_at_Γ_in_cm⁻¹": 48, "highest_vibration_at_Γ_without_the_longitudinal_shift_in_cm⁻¹": 162}, "structure": {"cell": {"a": 4.321, "c": 30.377}, "sites": [["Sb", "6c", 0, 0, 0.3986], ["Te", "3a", 0, 0, 0], ["Te", "6c", 0, 0, 0.2115]], "relaxed_in": "rev-vdW-DF2", "starting_structure": "a measured one from the Crystallography Open Database"}, "notes_on_the_results": {"notes": ["Optical vibrations at Γ in cm⁻¹, each with the element that has the largest share of its kinetic energy: 48 (×2, 57% Sb), 65 (×2, 60% Sb), 68 (65% Te), 97 (×2, 99% Te), 104 (96% Te), 113 (×2, 57% Te), 144 (57% Sb), 162 (65% Sb).", "Each element's frequency in cm⁻¹, if one of its atoms moved in every primitive cell, all in step, with the other atoms held, as a root mean square over sites and directions: Sb 91 and Te 88. The root mean square of all the frequencies at Γ, with the three acoustic ones as zero, is 89 cm⁻¹."]}, "run_times": {"this_calculation": ["VASP, rev-vdW-DF2 forces in one displaced cell for Γ phonons, 5 runs (5 atoms, 675 k-points): 2.5 to 6.5 min each on 16 vCPUs (AMD EPYC), summing to 22 min."]}}